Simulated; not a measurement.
{"formula": "MnFeSi", "space_group": "P-62m", "property": "plasma frequency and Fermi velocity", "method": {"name": "r²SCAN", "program": "The DFT code and BoltzTraP2 26.3.1", "known_error": "In our tests on 28 metals, its plasma frequencies missed the measured ones by 13% in the median and were mostly too high, most of all in the magnets Fe and FeSn, at 1.7 and 2.6 times the measured."}, "notes": ["BoltzTraP2 interpolated the bands from 176 irreducible k-points. The sums over the Fermi surface are at 300 K, without spin–orbit coupling. The plasma frequency is Drude's, unscreened. All electrons are taken to have one mean free path λ, which isn't calculated. Correlations that make electrons heavier are left out.", "These are the figures of the magnetic order that is given, and can change much with that order.", "The remaining notes are on the crystal's structure and ground state.", "r²SCAN puts the magnetic metals Cr, Fe and Co too low in energy beside many of their compounds, so one that has been made can seem unstable, most of all where that element is among its competing phases.", "r²SCAN can give a metal moments that are too large, or that the real one lacks, and can choose the wrong order.", "r²SCAN's large moments on Mn made several metals' volumes over 5% too large in our tests."], "caution": "The crystal's structure or ground state is in some doubt; see the notes after the results.", "structure": {"cell": {"a": 6.389, "c": 3.075}, "sites": [["Mn", "3f", 0.3907, 0, 0], ["Fe", "3g", 0.7318, 0, 0.5], ["Si", "1a", 0, 0, 0], ["Si", "2d", "1/3", "2/3", 0.5]], "relaxed_in": "r²SCAN", "starting_structure": "a calculated one from the Open Quantum Materials Database"}, "values": {"plasma_frequency_eV": 3.27, "rms_fermi_velocity_1e5_m_per_s": 3.06, "resistivity_times_mean_free_path_1e-16_ohm_m2": 18.8, "lowest_plasma_frequency_eV": 2.86, "highest_plasma_frequency_eV": 3.96, "resistivity_times_mean_free_path_along_best_axis_1e-16_ohm_m2": 11.0, "resistivity_times_mean_free_path_along_worst_axis_1e-16_ohm_m2": 29.1, "spin_polarisation_of_current_percent": 69}, "ground_state": {"method": "r²SCAN", "program": "dft", "energy_above_hull_meV_per_atom": 12, "magnetic_order": "ferromagnetic"}, "notes_on_the_results": {"notes": ["The plasma frequency is 2.86 eV in the ab plane and 3.96 along c, with a root mean square of 3.27.", "The resistivity times λ is 29.1 × 10⁻¹⁶ Ω m² in the ab plane and 11.0 along c, with a harmonic mean of 18.8.", "The mean plasma frequency is 3.00 eV for the majority spin and 1.29 eV for the minority spin, which add in squares. In these sums the two spins have 0.11 and 0.41 states per eV and atom, with root-mean-square velocities of 6.04 and 1.36 × 10⁵ m/s. With one relaxation time, the current's spin polarisation is 69%, in favour of the majority spin.", "The remaining notes are on the crystal's structure and ground state.", "The crystal lies 12 meV per atom above another structure of this formula, one built by analogy with a form of MnNiSi, in space group Pnma."]}, "run_times": {"this_property": ["r²SCAN single point with band energies, 3 runs (9 atoms, 1,024 k-points, spin-polarised): from 20 s (bands at 176 k-points) to 30 s (bands at 320 k-points) on 16 vCPUs (AMD EPYC), summing to 72 s.", "BoltzTraP2, band interpolation and Boltzmann transport, 2 runs (9 atoms, 11 bands): 8 s (80 irreducible k-points) and 8 s (176 irreducible k-points) on 4 vCPUs (AMD EPYC).", "Together these used 20 vCPU-minutes."]}}